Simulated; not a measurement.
{"property": "adsorption energy", "adsorbate": "SiF4", "adsorbate_name": "silicon tetrafluoride", "adsorbate_formula": "F4Si", "surface": "bare monoclinic HfO₂(-111)", "series": ["Adsorption of the compounds SiX4 on bare monoclinic HfO₂(-111), changing the ligands", "Adsorption of the compounds MF4 on bare monoclinic HfO₂(-111), changing the central atom M", "Adsorption of SiF4 on bare oxides, changing the oxide", "Adsorption of SiF4 on monoclinic HfO₂(-111), changing how the surface is ended"], "definition": "The energy of the slab with one adsorbate, less those of the relaxed clean slab and the free adsorbate, so that a negative one means binding. It has no zero-point, thermal or spin–orbit term.", "method": "Plane-wave PAW DFT, with a dipole correction and Gaussian smearing of 0.01 eV, extrapolated to none. r²SCAN+rVV10 relaxed the slabs at a cutoff of 570 eV with the Γ point. rev-vdW-DF2, RPBE-D3, HSE06-D3 and ωB97M-V are self-consistent single points on those structures, at 510 eV (570 for ωB97M-V). D3 is the dftd3 library's, with zero damping for RPBE and Becke–Johnson damping for HSE06. The free adsorbate is in a box, at Γ. The DFT code's cutoffs are the middle of a smooth edge, and its single points have its search for lower electronic states. The slab's runs have no spin, and that with the adsorbate was tested for a magnetic state.", "slab": "The slab was cut from the bulk crystal, with 3 trilayers, of which the lowest is held. Its back is bare and relaxed. Its cell has 72 O and 36 Hf, and one adsorbate on one side, which is 0.76 per nm².", "search": "The learned potential PET-MAD with D3 and another learned potential proposed poses from 208 starts and 48 further moves. DFT took a few steps in 12 trials, and went on to relax 5. The search was for the whole molecule, and didn't look for its reactions, whose products may lie much lower. Starts were put in contact, so a barrier may lie between the gas and a structure here.", "known_errors": "Against 25 measured energies of small molecules on bare MgO, TiO₂ and ZnO, r²SCAN+rVV10 passed our check. It missed them by 0.12 eV on average (20% of their mean), always binding too strongly, and changes between like cases by 0.08 eV (23%). The other methods' errors in the energies were 9% in rev-vdW-DF2, 17% in RPBE-D3, 24% in HSE06-D3 and 19% in ωB97M-V. None of those adsorbates had F or Si, so this case counts as unchecked. In 76 adsorptions of molecules on silicon and, less often, its oxide and nitride, mostly weak ones, the mean differences from our values corrected to CCSD(T) were 8% (0.05 eV) for r²SCAN+rVV10, 10% for rev-vdW-DF2, 12% for ωB97M-V, 15% for RPBE-D3 and 17% for HSE06-D3. In 70 random cases, two searches that were at least as thorough as this one differed by over 0.05 eV in five (by up to 1.2 eV, or about 50%), and in a sixth only one of them found a minimum with the molecule whole. So a lower structure is missed in a few per cent or more. In 25 cases, 1.3 to 2 times the area moved the energy by 0.02 eV on average (1%), and 0.19 at most. In 27 cases on nine crystalline faces, a slab half as thick again moved it by 0.01 eV on average (1%) and 0.08 at most, but on rutile TiO₂(110) the thickness moved it by up to 0.3 eV (12%).", "adsorption_energy_eV": {"r²SCAN+rVV10": -2.07, "rev-vdW-DF2": -1.61, "RPBE-D3": -1.24, "HSE06-D3": -2.0, "ωB97M-V": -2.14}, "agreement": "The 5 functionals agree on the sign. They span 0.90 eV, or 43% of r²SCAN+rVV10's value.", "lower_product_from_another_start": {"about": "So in r²SCAN+rVV10 the whole adsorbate is at best metastable. The barrier to this wasn't calculated and may be high, and other products may lie lower.", "binding": "It is split into F3Si (bonded to the surface's Hf and O) and F (bonded to the surface's Hf). Within the adsorbate 1 Si–F bond opened.", "energy_from_the_same_zero_eV": {"r²SCAN+rVV10": -2.41, "rev-vdW-DF2": -1.98, "RPBE-D3": -1.68, "HSE06-D3": -2.27, "ωB97M-V": -2.5}}, "log10_of_the_desorption_rate_per_s": {"about": "Only an estimate, which takes the binding energy for the barrier. Its prefactor of 1e16 per second is assumed, and could be off by two or three powers of ten. Each 0.1 eV of error in the energy is about another, and r²SCAN+rVV10 mostly binds too strongly, so the true rate is probably higher, and may lie outside the range. A reaction may come first.", "150 °C": {"r²SCAN+rVV10": -9, "range_over_the_functionals": [-9, 1]}, "300 °C": {"r²SCAN+rVV10": -2, "range_over_the_functionals": [-3, 5]}}, "in_r²SCAN+rVV10": {"geometry": {"about": "A bond here is a distance within 0.4 Å of the sum of two covalent radii, or 0.3 Å with H.", "binding": "Its Si is bonded to 1 O of the surface; 2 of its F are each bonded to 1 Hf of the surface.", "bonds_to_the_surface": {"adsorbate Si (which had bonds to 4 F) to surface O (which had bonds to 2 Hf)": {"ang": [1.64], "bond_index_ICOBI": [0.74]}, "adsorbate F (which had bonds to 1 Si) to surface Hf (which had bonds to 6 O)": {"ang": [2.19, 2.32], "bond_index_ICOBI": [0.34, 0.24]}}, "height_of_its_lowest_F_over_the_outermost_O_ang": 0.81, "its_most_changed_bonds_free_and_adsorbed_ang": {"Si–F": [[1.559, 1.804], [1.559, 1.678], [1.559, 1.63], [1.559, 1.581]]}, "largest_move_in_the_slab_but_for_H_ang": {"O": 0.42}, "shortest_distance_to_its_periodic_images_ang": 8.62}, "parts_of_the_energy_eV": {"straining_the_slab": 1.34, "straining_the_adsorbate": 3.81, "joining_the_two_in_those_shapes": -7.22}, "rVV10's_term_within_the_whole_eV": -0.36, "bader_charges_e": {"net_on_the_adsorbate's_atoms": -0.04, "at_its_closest_bonds_before_and_after": {"adsorbate Si (which had bonds to 4 F)": [3.4, 3.38], "surface O (which had bonds to 2 Hf)": [-1.25, -1.52], "adsorbate F (which had bonds to 1 Si)": [-0.85, -0.83], "surface Hf (which had bonds to 6 O)": [2.69, 2.76]}}, "dipole_of_the_free_adsorbate_debye": 0.0, "shift_of_the_vacuum_level_on_adsorption_eV": 0.61, "vibrations": {"about": "Harmonic and unscaled. The slab is fixed but for atoms bonded to the adsorbate (unless 6.5 or more times as heavy as their partner), so some modes are partly the slab's. The zero-point change is with all of it fixed. The adsorbed list has only modes with over 12% of their kinetic energy on the adsorbate, so it may lack the Si–O stretching against the surface, in which mostly the slab's lighter atom moves. Modes against the surface are rough, and those under 100 cm⁻¹ aren't listed.", "free_per_cm": [1028, 1026, 1025, 790, 381, 380, 380, 260, 259], "adsorbed_per_cm": [1000, 871, 788, 675, 580, 486, 469, 433, 419, 396, 303, 248, 223, 176, 149, 121], "change_of_zero_point_energy_on_adsorption_eV": 0.03}, "other_relaxed_structures": [{"binding": "2 of its F are each bonded to 1 Hf of the surface; its Si is bonded to 1 O of the surface.", "closest_bonds": ["adsorbate F (which had bonds to 1 Si) to surface Hf (which had bonds to 6 O), 2.17 Å", "adsorbate Si (which had bonds to 4 F) to surface O (which had bonds to 2 Hf), 1.68 Å"], "energy_from_the_same_zero_eV": -2.0}, {"binding": "3 of its F are each bonded to 1 Hf of the surface; its Si is bonded to 2 O of the surface.", "closest_bonds": ["adsorbate F (which had bonds to 1 Si) to surface Hf (which had bonds to 6 O), 2.11 Å", "adsorbate F (which had bonds to 1 Si) to surface Hf (which had bonds to 6 O), 2.13 Å"], "energy_from_the_same_zero_eV": -1.89}, {"binding": "Its Si is bonded to 1 O of the surface; 3 of its F are each bonded to 1 Hf of the surface.", "closest_bonds": ["adsorbate Si (which had bonds to 4 F) to surface O (which had bonds to 3 Hf), 1.70 Å", "adsorbate F (which had bonds to 1 Si) to surface Hf (which had bonds to 6 O), 2.27 Å"], "energy_from_the_same_zero_eV": -1.86}], "structure": {"about": "In Å, from the slab's nearest atom, with z along the outward normal.", "cell_ang": [[11.87, 0.0, 0.0], [-4.945, 11.033, 0.0], [0.0, 0.0, 26.0]], "adsorbate": ["Si 0.40 0.97 1.26", "F 0.11 0.72 2.79", "F -1.33 1.49 1.11", "F 0.82 2.53 0.78", "F 1.98 0.60 1.35"], "nearest_atoms_of_the_slab": ["O 0.00 0.00 0.00", "Hf -1.85 0.87 -0.92", "Hf 1.40 3.02 -1.41", "O -0.60 2.42 -1.38", "O -2.94 2.75 -0.54", "O 2.72 -1.05 -0.59", "O 3.36 2.61 -0.66", "O 0.28 4.77 -1.09", "Hf 3.89 0.57 -1.17", "O 1.84 1.01 -1.97", "O -2.96 -1.05 -0.56", "Hf 0.92 -0.97 -1.62", "Hf -1.73 4.24 -1.25"]}}, "orbital_levels_from_the_vacuum_eV": {"about": "A thin slab's edges differ from a thick crystal's, and may be those of either face. An empty level within 1.2 eV of the vacuum is left out.", "r²SCAN+rVV10": {"clean_slab_over_the_whole_zone": {"highest_filled": -6.84, "lowest_empty": -2.36}, "free_adsorbate": {"highest_filled": -11.15}, "clean_slab_on_the_mesh": {"highest_filled": -6.86, "lowest_empty": -2.3}, "with_the_adsorbate_on_the_mesh": {"highest_filled": -7.47, "lowest_empty": -2.91, "shares_of_those_on_the_adsorbate": [0.0, 0.0]}}, "HSE06": {"clean_slab_over_the_whole_zone": {"highest_filled": -7.52, "lowest_empty": -1.91}, "free_adsorbate": {"highest_filled": -12.4}, "with_the_adsorbate_on_the_mesh": {"highest_filled": -8.18, "lowest_empty": -2.49, "shares_of_those_on_the_adsorbate": [0.0, 0.0]}}}, "runs_below": "They are those on the slab with its adsorbate, and any that ran out of memory. The references' had like inputs, and are left out with their warnings. The first steps were stopped after six on purpose, which the DFT code can call a failure.", "run_times": ["relaxations with a learned potential, and not DFT (113 atoms): 30 s on one shared H100.", "search for poses with the learned potential PET-MAD-S 1.6.0 and D3 (113 atoms): 930 s on 16 vCPUs (AMD EPYC).", "r²SCAN+rVV10 first steps from several poses in the DFT code, 4 runs (113 atoms): 245 to 551 s each on 8 vCPUs (AMD EPYC, Intel Xeon).", "r²SCAN+rVV10 relaxation (113 atoms): 125 s on 8 vCPUs (AMD EPYC).", "r²SCAN+rVV10 forces at displaced structures, for vibrations, in the DFT code (113 atoms): 1,610 s on 8 vCPUs (AMD EPYC).", "r²SCAN+rVV10 single point, 5 runs (113 atoms): 181 to 421 s each on 8 vCPUs (AMD EPYC, Intel Xeon).", "rev-vdW-DF2 and RPBE single points, 2 runs (113 atoms): 71 to 85 s each on 8 vCPUs (AMD EPYC).", "HSE06 single point, 2 runs (113 atoms): 15 to 18 s each on one H200.", "ωB97M-V single point, 2 runs (113 atoms): 31 s each on one H200."]}